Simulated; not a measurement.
{"formula": "NbRhGe", "space_group": "F-43m", "property": "point defect", "of": {"defect": "Nb vacancy"}, "method": {"name": "HSE06 supercell at one k-point, with the atoms held where r²SCAN left them after a search in PBEsol, and corrected for its size", "program": "VASP 6.6.1, with our DFT code for the band gap and the permittivities, and pydefect 0.10.1 for the correction"}, "notes": ["Each charge's spin was chosen at a k-point that splits degenerate levels, and in PBEsol unless another came close there, so a higher one may be the true one.", "The remaining notes are on the crystal's structure and ground state.", "In an intermetallic compound, boride, carbide or silicide of a transition metal, the gap in r²SCAN can be too wide as well as too narrow."], "caution": "Some of these results are doubtful; see the notes after them.", "values": {"host_band_gap_eV": 1.34, "stable_charges": null, "transition_levels": [{"charges": "+1/-1", "above_valence_band_eV": 0.92, "below_conduction_band_eV": 0.42}, {"charges": "-1/-2", "above_valence_band_eV": 0.95, "below_conduction_band_eV": 0.39}, {"charges": "-2/-3", "above_valence_band_eV": 1.13, "below_conduction_band_eV": 0.22}]}, "structure": {"cell": {"a": 5.94}, "sites": [["Nb", "4a", 0, 0, 0], ["Rh", "4c", 0.25, 0.25, 0.25], ["Ge", "4b", 0.5, 0.5, 0.5]], "relaxed_in": "r²SCAN", "starting_structure": "a guess, made by putting other elements into a known structure and scaling its cell"}, "ground_state": {"method": "r²SCAN", "program": "our DFT code", "energy_above_hull_meV_per_atom": 7, "magnetic_order": "none"}, "notes_on_the_results": {"notes": ["Charges from +3 to −3 were calculated, in a supercell of 48 atoms whose images lie 10.3 Å apart. There, at one mean-value k-point, away from Γ, VASP relaxed 18 defect structures with PBEsol, and then, with r²SCAN, the best at each charge that the defect held. A relaxation stops, often at its first step in the second functional, once it is predicted to gain under 4 meV more in the first or 8 meV in the second, and that gain is counted. One that runs out of steps may have up to 50 meV left. The size correction (after Kumagai and Oba) uses a static permittivity of 29.", "VASP then ran HSE06 on seven of the defect's structures and on the perfect cell, with the atoms held. Those are the states that were stable in r²SCAN or might become so, and the hybrid hasn't tested any other charge. The valence-band top is the perfect cell's highest level, moved by r²SCAN's step from its k-point to the true top, and the gap of 1.3 eV is HSE06's by our DFT code.", "The study in r²SCAN has these doubts. A separate search, for the crystal's doping limits, found this defect lower, with a formation energy at the valence-band top of 8.54 eV at a charge of −5. So which charges are stable isn't settled, nor is any level or energy that this undercuts. The hybrid ran only on its structures, so a level beside a charge of −5 isn't settled here either.", "As the Fermi level rises through the gap, the defect's charge seems to go from +1 to −1, then −2, then −3. (+1/−1) lies 0.92 eV above the valence-band top and 0.42 eV below the conduction-band bottom. It takes more than one electron at once, but there the charge 0 lies 0.01 eV higher, so near that a negative U isn't shown. (−1/−2) lies 0.95 eV above the valence-band top and 0.39 eV below the conduction-band bottom. (−2/−3) lies 1.13 eV above the valence-band top and 0.22 eV below the conduction-band bottom.", "Counting from the valence-band top, the study from r²SCAN's energies, in the same gap, has (+1/0) at 0.94 eV; (0/−1) at 0.99 eV; (−1/−2) at 1.06 eV; (−2/−3) at 1.17 eV.", "At a charge of +1, its 4 nearest Rh (at first 2.57 Å away) move about 0.15 Å inwards, and its 6 nearest Ge (at first 2.97 Å away) move about 0.05 Å outwards. At a charge of −1, with two unpaired electrons and 46% of the atoms' spin on three Rh, its 4 nearest Rh (at first 2.57 Å away) move about 0.05 Å inwards, and its 6 nearest Ge (at first 2.97 Å away) move about 0.05 Å outwards. At a charge of −2, with three unpaired electrons and 49% of the atoms' spin on four Rh, its 4 nearest Rh (at first 2.57 Å away) move by under 0.05 Å on average, and its 6 nearest Ge (at first 2.97 Å away) move by under 0.05 Å on average. At a charge of −3, with two unpaired electrons and 43% of the atoms' spin on three Rh, its 4 nearest Rh (at first 2.57 Å away) move about 0.05 Å outwards, and its 6 nearest Ge (at first 2.97 Å away) move about 0.05 Å inwards.", "That near the conduction-band bottom, and at so high a charge, (−2/−3) may not lie in the gap at all, given the error of the correction for the cell's size.", "In r²SCAN another spin lay about as low at a charge of −1, −2 and −3. The hybrid wasn't run with that spin, so such a charge may be more stable than it seems here.", "The charge −2 is stable by only 0.09 eV, which is within this method's error, so it may not be stable at all.", "The remaining notes are on the crystal's structure and ground state.", "The crystal lies 7 meV per atom above another structure of this formula, one from the Materials Project in space group Pnma."], "on_the_method": {"known_error": "This sort of defect wasn't checked systematically, but donors' levels deeper than 0.1 eV were 0.3 eV from measured ones on average, and anion vacancies' 0.5 eV."}}, "run_times": {"this_property": ["Our DFT code, r²SCAN single point (3 atoms, 6×6×6 k-mesh): 5 s on 4 vCPUs (Intel Xeon).", "Our DFT code, HSE06 single point with band energies (3 atoms, 7×7×7 k-mesh, bands at 3 k-points): 23 s on 16 vCPUs (Intel Xeon).", "Our DFT code, r²SCAN single point with band energies (3 atoms, 7×7×7 k-mesh, bands at 4 k-points): 6 s on 4 vCPUs (Intel Xeon).", "Our DFT code, r²SCAN DFPT Γ-point phonons, permittivity and Born charges with their ground state (3 atoms, 432 k-points, 1,024-point k-mesh for the density and further k-points of its own for the field's response): 32 s on 4 vCPUs (Intel Xeon).", "pydefect, finite-size charge corrections, 32 runs: 1 to 3 s each on 4 vCPUs, summing to 61 s.", "Its runs, timed or not, include those on the perfect crystal, and the semilocal search for the defect's structures."]}}